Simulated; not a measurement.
{"formula": "YbB6", "space_group": "Pm-3m", "property": "sound speeds, the Debye temperature, and rough estimates of the thermal conductivity", "method": {"name": "Christoffel's equation for sound, starting from the crystal as relaxed in LAK", "program": "VASP 6.6.1", "run_in": "LAK", "by_quantity": ["Debye temperature, longitudinal speed of sound, transverse speed of sound: LAK, from the elastic constants"], "in_general": "The elastic constants, from strained cells in the ground state's own method, give the speeds and the Debye temperature. Cahill's model gives the conductivity of a glass, and Slack's formula a rough one for the crystal, with no scattering calculated and the anharmonicity guessed from Poisson's ratio. In our test on 51 measured crystals, with r²SCAN's elastic constants, Slack's was typically off by a factor of 2.6, either way. The ground state's own program gives the stresses. Our own scripts fit the elastic constants to them, and apply the published formulas."}, "values": {"longitudinal_sound_speed_of_a_polycrystal_in_km/s": 7.0, "shear_sound_speed_of_a_polycrystal_in_km/s": 3.98, "Debye_mean_of_the_sound_speeds_in_km/s": 4.06, "highest_sound_speed_in_any_direction_in_km/s": 9.05, "lowest_sound_speed_in_any_direction_in_km/s": 2.73, "acoustic_impedance_of_a_polycrystal_in_MRayl": 39.3, "Debye_temperature_from_the_elastic_constants_in_K": 559, "least_lattice_thermal_conductivity_at_300_K_by_Cahill's_model_in_W/(m_K)": 1.4, "lattice_thermal_conductivity_at_300_K_by_Slack's_formula_in_W/(m_K)": null}, "structure": {"cell": {"a": 4.129}, "sites": [["Yb", "1a", 0, 0, 0], ["B", "6f", 0.2008, 0.5, 0.5]], "relaxed_in": "LAK", "starting_structure": "a calculated one from the Materials Project"}, "notes_on_the_results": {"notes": ["Sound, from the elastic constants by VASP's LAK: in a polycrystal 7.00 km/s lengthwise and 3.98 in shear, from a bulk modulus of 157 GPa, a shear modulus of 88.9 GPa and a density of 5.61 g/cm³. Its acoustic impedance is 39.3 MRayl.", "The three waves' speeds in km/s are 9.05, 2.73 and 2.73 along a. Over all directions they range from 2.73 to 9.05.", "Debye temperature: 559 K, from a mean speed of 4.06 km/s, which is over the single crystal's directions and weights the slowest waves most.", "Cahill's model gives 1.40 W/(m K) at 300 K for the conductivity that its lattice would have as a glass, which is roughly the least that it could have.", "In LAK it is a metal, whose electrons carry and scatter heat, so Slack's estimate is left out."]}, "run_times": {"this_calculation": ["The learned potential PET-OMat, finite-difference Hessian to precondition DFT's relaxation, 2 runs (7 atoms): 14 s each on 4 vCPUs (Intel Xeon).", "VASP, LAK relaxation in a fixed cell for the elastic constants, 2 runs (7 atoms, 16×16×16 k-mesh, 4 steps): 11 to 25 min each on 16 vCPUs.", "Together these used 9.7 vCPU-hours."]}}